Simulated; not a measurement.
{"formula": "NaSb(SO4)2", "space_group": "C2/m", "property": "orbital make-up of the electronic states", "method": {"name": "r²SCAN, with Löwdin's projections of the states", "program": "our DFT code", "known_error": "In our tests on 61 crystals, our DFT code and VASP agreed within 0.05 eV on a centre and 1 point on a share nine times in ten, but another choice of orbitals often changes a share by 10 to 60% of itself, and typically moves a centre by 0.1 eV, or by 0.3 for an early metal's d and 0.7 for a metal's p."}, "notes": ["Our DFT code projects the states on free atoms' orbitals, made orthogonal by Löwdin's method, and our own script averages over energy, so counts and shares are approximate.", "A shell's centre is the mean energy of the middle 80% of its filled states, over all its element's atoms, and its marks are the means around their 10% and 90% points. Its count includes its share of the bonds, so a formally empty shell has one too.", "What a shell has below the lowest energy that is counted, as in the 2s bands of N, O and F, is left out, so its count can be short.", "Energies are from the valence-band top, and states are counted down to −12 eV, or −17 for Sb 5s. A shell may have gaps between its marks, so its centre is a mean and needn't be a level. Weight in a distant band can pull a mark far out, and the centre too.", "The shares of the highest filled and the lowest empty state are means over any states that are degenerate with them. Those within 0.3 eV can differ, since a flatter band nearby can outweigh that state.", "The rest of the states lies in shells that aren't named, such as most elements' outer s, or in no orbital, as between the atoms. Most metals' empty p shells aren't projected on, so their neighbours' counts and shares take in part of that weight.", "These states are calculated without spin–orbit coupling, which would split Sb 5p.", "The remaining notes are on the crystal's structure and ground state.", "The gap in r²SCAN is typically 20 to 30% too narrow, by our tests.", "With spin–orbit coupling a gap in r²SCAN is usually too narrow, so it needn't be nearer the real one than the gap without."], "structure": {"cell": {"a": 8.294, "b": 5.401, "c": 7.469, "beta": 89.96}, "sites": [["Na", "2a", 0, 0, 0], ["Sb", "2c", 0, 0, 0.5], ["S", "4i", 0.3614, 0, 0.2605], ["O", "4i", 0.2619, 0, 0.1031], ["O", "4i", 0.2684, 0, 0.4323], ["O", "8j", 0.0323, 0.2748, 0.7363]], "relaxed_in": "r²SCAN", "starting_structure": "a calculated one, made by putting other elements into a structure from the Materials Project or the Crystallography Open Database and relaxing it with the learned potential PET-OMat"}, "values": {"filled_shells": {"Sb 5s": {"electrons_per_atom": 1.9, "centre_eV": -6.29, "lower_mark_eV": -11.2, "upper_mark_eV": -0.2}, "Sb 5p": {"electrons_per_atom": 1.2, "centre_eV": -6.14, "lower_mark_eV": -9.8, "upper_mark_eV": -2.7}, "S 3p": {"electrons_per_atom": 1.2, "centre_eV": -6.87, "lower_mark_eV": -8.2, "upper_mark_eV": -4.2}, "O 2p": {"electrons_per_atom": 4.9, "centre_eV": -3.74, "lower_mark_eV": -8.0, "upper_mark_eV": -1.2}}, "shares_within_0.3_eV_of_the_valence_band_top_percent": {"O 2p": 70, "Sb 5s": 24, "S 3p": 1, "the rest": 5}, "shares_within_0.3_eV_of_the_conduction_band_bottom_percent": {"Sb 5p": 70, "O 2p": 13, "S 3p": 4, "the rest": 13}, "shares_of_the_highest_filled_state_percent": {"O 2p": 71, "Sb 5s": 25, "the rest": 4}, "shares_of_the_lowest_empty_state_percent": {"Sb 5p": 71, "O 2p": 14, "S 3p": 4, "the rest": 11}}, "ground_state": {"method": "r²SCAN", "program": "our DFT code", "energy_above_hull_meV_per_atom": 33, "magnetic_order": "none"}, "run_times": {"this_property": ["Our DFT code, r²SCAN single point with density of states (12 atoms, 144 k-points, 1,152-point k-mesh for the density of states): 17 s on 16 vCPUs (Intel Xeon)."]}}